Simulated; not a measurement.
{"formula": "Ag4ZnGa5", "space_group": "C2/m", "property": "Bader charges", "method": {"name": "r²SCAN, with Bader's analysis of the density", "program": "our DFT code", "known_error": "In our tests on over 100 crystals, our DFT code's and VASP's mean charges of an element differed by 0.01 e in the median, and by about 0.3 e at most, in perchlorates, where our DFT code's match a calculation with all the electrons."}, "notes": ["A Bader charge is not an oxidation state: in a salt it's usually smaller, and in an alloy it also counts how the atoms share the space.", "Our own script averages the atoms' charges, and gives any maximum of the density on a bond between two like atoms of a non-metal or metalloid to those atoms.", "Electrons between the atoms, as in an electride, count as an atom's unless the density has a maximum there."], "values": {"mean_charges_e": {"Ag": -0.18, "Zn": 0.2, "Ga": 0.11}, "mean_basin_volumes_Å3": {"Ag": 19.7, "Zn": 13.9, "Ga": 16.8}}, "structure": {"cell": {"a": 12.484, "b": 3.325, "c": 8.511, "beta": 89.5}, "sites": [["Ag", "4i", 0.1703, 0, 0.2479], ["Ag", "4i", 0.4702, 0, 0.2473], ["Zn", "2a", 0, 0, 0], ["Ga", "2c", 0, 0, 0.5], ["Ga", "4i", 0.3302, 0, 0.4884], ["Ga", "4i", 0.3321, 0, 0.0128]], "relaxed_in": "r²SCAN", "starting_structure": "a calculated one from the Alexandria database"}, "ground_state": {"method": "r²SCAN", "program": "our DFT code", "energy_above_hull_meV_per_atom": 94, "magnetic_order": "none"}, "run_times": {"this_property": ["Our DFT code, r²SCAN single point with Bader charges (10 atoms, 480 k-points): 13 s on 16 vCPUs (AMD EPYC)."]}}